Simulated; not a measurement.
{"property": "how strain changes a hop's barrier", "host": "polar orthorhombic HfO2", "formula": "HfO2", "defect": "an interstitial C", "symbol": "C_i", "method": "Plane-wave PAW DFT, in a supercell of 144 sites with one k-point away from Γ, Gaussian smearing of 0.01 eV and no symmetry, at 0 K and without vibrations, dispersion or spin–orbit coupling. The starts are the lowest form and the highest saddle of the lowest path for long-range travel that a search with elastic bands had found in r²SCAN, without strain and with an older build. r²SCAN relaxed the atoms to 0.005 eV/Å without strain, and to 0.01 at each strain of the series. The saddle, to twice those forces, came from a minimum-mode search that tested its curvature and order once but not its ends, and was mostly followed by relaxations across that mode and our own Newton steps along it. HSE06 and PBEsol each moved the atoms again, without strain. Each method has its own lattice and elastic constants, and its cutoff's middle is 570 eV in r²SCAN, 510 eV in HSE06 and 510 eV in PBEsol. Each relaxed cell was searched for lower electronic states. A strained one starts from the unstrained structure and magnetic order, so another form may come lower under strain. Dipoles come from the stress less the perfect supercell's, averaged over the defect's own symmetry. Charged formation energies have Kumagai and Oba's correction, with r²SCAN's static permittivity and its slope in the strain. Their dipoles take the band edge's own slope, in place of the program's estimated offset. A barrier is a plain difference of energies.", "known_error": "This kind missed its check against measurements. The main methods missed five measured migration volumes, all small, by 93% of their mean size on average. Only one was in a host with a gap, germanium, where r²SCAN has the right sign but over twice the size. No saddle's anisotropy was checked. A migration volume can depend on the supercell's size, mostly in oxides and Ge. In r²SCAN a larger supercell changed 13 of 77 migration volumes by over 10% and 0.5 Å³, with a median of 19% among those. Ten of them were among the 32 in oxides, and two among the five in Ge.", "definitions": "Strain and stress are positive in tension. The conventional cell's a lies along x and its b in the plane of x and y, and tensors are listed as xx, yy, zz, yz, xz and xy. The elastic dipole is minus the formation energy's slope in the strain, with the atoms' chemical potentials fixed. The relaxation volume is that energy's slope in the pressure, where 1 Å³ is 6.24 meV/GPa. It's the crystal's change of volume at a fixed number of sites. An atom's listed neighbours are only its nearest, and may leave out bonds that are over about a tenth longer. A charged defect's values depend on where its electrons go, and have the Fermi level tied to the valence band's top unless they name the conduction band. Where a strain splits either edge, dipoles and slopes take its mean. The barrier is the saddle's energy over the lowest form's, which needn't lie beside it, and leaves out the defect's formation. The migration dipole is the saddle's less the mean over the lowest form's orientations, and a positive migration volume means that pressure raises the barrier. Under biaxial strain the crystal is a film on the named plane with a free face, and under uniaxial stress a bar along the named direction with free sides, both by linear elasticity.", "notes": ["Another form lay within 0.15 eV of the lowest, and could fall below it under strain.", "This charge needn't be the stable one at a given Fermi level.", "Without strain, one such path runs only along one line, or any equivalent one, and the search found none as low that spreads further.", "In r²SCAN the correction for the charge's images gives +3 Å³ of the relaxation volume of the saddle, which is less sure for that."], "host_crystal": {"space_group": "Pca2_1", "a_b_c_Å": {"r²SCAN": [5.246, 5.03, 5.059], "HSE06": [5.245, 5.034, 5.061], "PBEsol": [5.228, 5.018, 5.042]}, "volume_per_atom_Å3": {"r²SCAN": 11.12, "HSE06": 11.14, "PBEsol": 11.02}, "bulk_modulus_GPa": {"r²SCAN": 223, "HSE06": 222, "PBEsol": 222}, "elastic_constants_in_r²SCAN_GPa": {"C11": 391, "C12": 149, "C13": 112, "C22": 419, "C23": 134, "C33": 411, "C44": 98, "C55": 94, "C66": 138}, "band_gap_eV": {"r²SCAN": 4.94, "HSE06": 6.09, "PBEsol": 4.34}, "gap_under_pressure_meV_per_GPa": {"r²SCAN": 11.1, "HSE06": 8.8, "PBEsol": 11.4}}, "lowest_form": {"charge": 4, "net_spin_μB": 0, "structure_in_r²SCAN": {"point_group_within_0.1_Å": "1", "in_words": "One C lies between the sites, with 3 O at 1.28 Å. The host's other largest moves are O by 0.53 Å, Hf by 0.38 Å, Hf by 0.38 Å and O by 0.37 Å.", "nearest_atoms_Å": ["C 0.00 0.00 0.00", "O 1.23 0.34 0.10", "O -0.92 0.84 0.26", "O -0.33 -1.17 -0.39", "Hf 1.22 -0.80 -2.02", "Hf 0.79 2.30 1.02"]}, "Bader_charges_and_volumes_in_r²SCAN": "C +2.35 e and 2.4 Å³; the perfect host's Hf +2.74 e and 9.8 Å³; the perfect host's O -1.37 e and 11.8 Å³", "elastic_dipole_eV": {"r²SCAN": [25.7, 12.0, 17.5, 5.9, -1.4, 0.1], "HSE06": [27.0, 12.8, 18.8, 5.8, -1.5, 0.3], "PBEsol": [24.3, 11.0, 15.7, 5.9, -1.2, 0.0]}, "relaxation_volume_Å3": {"r²SCAN": 13.5, "HSE06": 14.5, "PBEsol": 12.4}, "relaxation_volume_with_the_Fermi_level_at_the_conduction_band_Å3": {"r²SCAN": 20.6, "HSE06": 20.2, "PBEsol": 19.7}}, "saddle": {"charge": 4, "net_spin_μB": 0, "structure_in_r²SCAN": {"point_group_within_0.1_Å": "1", "in_words": "One C lies between the sites, with 3 O at 1.30 to 1.31 Å. The host's other largest moves are O by 0.85 Å, O by 0.48 Å, O by 0.44 Å and Hf by 0.41 Å.", "nearest_atoms_Å": ["C 0.00 0.00 0.00", "O -1.17 -0.23 -0.53", "O 0.29 1.05 0.72", "O 0.96 -0.72 -0.53", "Hf -0.64 -2.35 -0.07"]}, "Bader_charges_and_volumes_in_r²SCAN": "C +2.25 e and 2.3 Å³", "elastic_dipole_eV": {"r²SCAN": [20.4, 9.9, 13.5, -4.8, -6.6, 5.9], "HSE06": [21.5, 10.4, 14.6, -4.8, -6.7, 5.6], "PBEsol": [19.9, 9.5, 12.6, -5.0, -6.6, 5.8]}, "relaxation_volume_Å3": {"r²SCAN": 10.7, "HSE06": 11.6, "PBEsol": 10.2}, "relaxation_volume_with_the_Fermi_level_at_the_conduction_band_Å3": {"r²SCAN": 17.8, "HSE06": 17.2, "PBEsol": 17.5}}, "hop": {"largest_moves_between_its_ends": "C by (0.1, 0.6, -0.9) Å", "barrier_eV": {"r²SCAN": 0.87, "HSE06": 0.88, "PBEsol": 0.72}, "migration_dipole_eV": {"r²SCAN": [-5.2, -2.0, -4.0, -4.8, -6.6, 5.9], "HSE06": [-5.3, -2.3, -4.0, -4.8, -6.7, 5.6], "PBEsol": [-4.3, -1.5, -3.0, -5.0, -6.6, 5.8]}, "migration_volume_Å3": {"r²SCAN": -2.8, "HSE06": -2.9, "PBEsol": -2.2}, "slopes_of_the_barrier": {"meV_per_%_of_biaxial_strain": {"(0 0 1)": {"r²SCAN": 48, "HSE06": 53, "PBEsol": 39}}, "meV_per_%_of_strain_under_uniaxial_stress": {"[1 0 0]": {"r²SCAN": 39, "HSE06": 40, "PBEsol": 33}}}, "classical_rates_with_an_assumed_prefactor_of_1e13_per_s": {"at_400_°C": {"log10_of_hops_per_s": {"r²SCAN": 6.5, "HSE06": 6.4, "PBEsol": 7.6}, "factor_at_1_GPa_of_pressure": {"r²SCAN": 1.3, "HSE06": 1.4, "PBEsol": 1.3}, "range_of_the_methods_in_decades": 1.2}}}, "agreement_of_the_methods": "Each of the defect's volumes and slopes has 3 methods. Of the 7 that aren't close to zero, they agree on every sign, and their range is a median 15% of the largest size.", "series_in_r²SCAN": {"hydrostatic_pressure": {"volume_change_%": [-1.5, 0.0, 1.5], "pressure_GPa": [3.49, 0.0, -3.19], "lowest_form": {"mean_distance_from_C_to_its_3_nearest_O_Å": [1.278, 1.278, 1.279]}, "saddle": {"mean_distance_from_C_to_its_3_nearest_O_Å": [1.304, 1.306, 1.309]}, "barrier_eV": [0.817, 0.871, 0.932]}, "biaxial_strain_on_(0 0 1)": {"strain_%": [-2.0, -1.0, 0.0, 1.0, 2.0], "stress_GPa": [-10.48, -5.03, 0.0, 4.53, 8.4], "volume_change_per_unit_strain": 1.4, "lowest_form": {"mean_distance_from_C_to_its_3_nearest_O_Å": [1.276, 1.277, 1.278, 1.279, 1.28]}, "saddle": {"mean_distance_from_C_to_its_3_nearest_O_Å": [1.301, 1.304, 1.306, 1.308, 1.311]}, "barrier_eV": [0.781, 0.825, 0.871, 0.922, 0.977]}, "uniaxial_stress_along_[1 0 0]": {"strain_%": [-1.0, 0.0, 1.0], "stress_GPa": [-3.38, 0.0, 3.15], "volume_change_per_unit_strain": 0.52, "lowest_form": {"mean_distance_from_C_to_its_3_nearest_O_Å": [1.277, 1.278, 1.279]}, "saddle": {"mean_distance_from_C_to_its_3_nearest_O_Å": [1.304, 1.306, 1.308]}, "barrier_eV": [0.834, 0.871, 0.912]}}, "run_times": ["r²SCAN relaxation and search for lower states of the perfect supercell, in the DFT code (144 atoms): 171 s on 16 vCPUs (AMD EPYC).", "r²SCAN relaxation and search for lower states, in the DFT code (145 atoms): 199 s on 16 vCPUs (AMD EPYC).", "r²SCAN relaxations and searches for lower states under strain of the perfect supercell, in the DFT code, 3 runs (144 atoms): 252 to 462 s each on 16 vCPUs (AMD EPYC).", "r²SCAN relaxations and searches for lower states under strain, in the DFT code (145 atoms): 1,187 s on 16 vCPUs (AMD EPYC).", "r²SCAN saddle search and search for lower states, in the DFT code (145 atoms): 531 s on 16 vCPUs (AMD EPYC).", "r²SCAN saddle searches and searches for lower states under strain, in the DFT code (145 atoms): 1,252 s on 16 vCPUs (AMD EPYC).", "HSE06 relaxation and search for lower states of the perfect supercell, in the DFT code (144 atoms): 43 s on one H200.", "HSE06 relaxation and search for lower states, in the DFT code (145 atoms): 40 s on one H200.", "HSE06 saddle search and search for lower states, in the DFT code (145 atoms): 41 s on one H200.", "PBEsol relaxation and search for lower states of the perfect supercell, in the DFT code (144 atoms): 105 s on 8 vCPUs (AMD EPYC).", "PBEsol relaxation and search for lower states, in the DFT code (145 atoms): 130 s on 8 vCPUs (AMD EPYC).", "PBEsol saddle search and search for lower states, in the DFT code (145 atoms): 240 s on 8 vCPUs (AMD EPYC)."]}